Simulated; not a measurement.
{"formula": "CsNdTe2", "space_group": "R-3m", "property": "effective masses", "method": {"name": "r²SCAN+rVV10 without spin–orbit coupling or phonons, as the bare bands' conductivity masses, averaged over each edge's carriers at 300 K", "program": "Our DFT code and BoltzTraP2 26.3.1", "known_error": "We have no test with 4f electrons in the core, and in our tests against HSE06 with spin–orbit coupling, r²SCAN's mean masses were 8% off for the electrons of 12 semiconductors and 13% off for the holes of nine, which were mostly too light."}, "notes": ["A carrier's mass is the harmonic mean over directions.", "The distance to the next band is the least at one k-point, among the states within 0.1 eV of the edge.", "Spin–orbit coupling on its heavy atoms can change the masses markedly.", "Real 4f levels, which are left out, can lie within the gap, and then take the place of a band edge.", "Spin–orbit coupling splits a degenerate valence top, and can make the holes' density-of-states mass lighter.", "Coordinates of k are in the reciprocal axes of the conventional cell.", "The remaining notes are on the crystal's structure and ground state.", "Nd is calculated as trivalent, with its 4f electrons held in the core, so their moment and levels are left out. Its PAW file is pslibrary's, regenerated with an added f projector that was set by agreement with VASP.", "The gap in r²SCAN+rVV10 is typically 20 to 30% too narrow, by our tests.", "With spin–orbit coupling a gap in r²SCAN+rVV10 is usually too narrow, so it needn't be nearer the real one than the gap without.", "The ground state's values with spin–orbit coupling are our DFT code's without it, plus the changes that VASP finds in r²SCAN, since our DFT code can't add it with our PAW files that hold 4f electrons in the core."], "caution": "The crystal's structure or ground state is in some doubt; see the notes after the results.", "values": {"electron_mass_mₑ": 0.47, "electron_masses_by_direction_mₑ": {"in the ab plane": 0.41, "along c": 0.64}, "electron_density_of_states_mass_mₑ": 1.2, "effective_density_of_conduction_states_at_300_K_per_cm3": 3.4e+19, "conduction_bottom_at": "zone-boundary point k = (0, 0.5, 1)", "distance_to_the_next_conduction_band_eV": 2.01, "hole_mass_mₑ": 0.56, "hole_masses_by_direction_mₑ": {"in the ab plane": 0.4, "along c": 2.4}, "hole_density_of_states_mass_mₑ": 1.1, "effective_density_of_valence_states_at_300_K_per_cm3": 2.9e+19, "valence_top_at": "Γ", "distance_to_the_next_valence_band_eV": 0.0}, "structure": {"cell": {"a": 4.624, "c": 26.644}, "sites": [["Cs", "3a", 0, 0, 0], ["Nd", "3b", 0, 0, 0.5], ["Te", "6c", 0, 0, 0.2324]], "relaxed_in": "r²SCAN+rVV10", "starting_structure": "a measured one from the Crystallography Open Database"}, "ground_state": {"method": "r²SCAN+rVV10", "program": "our DFT code", "energy_above_hull_meV_per_atom": 0, "magnetic_order_without_4f_moments": "none"}, "notes_on_the_results": {"notes": ["Two bands meet at the valence top.", "The remaining notes are on the crystal's structure and ground state.", "The ground state's band edges weren't searched for again with spin–orbit coupling, so its gap with that may be too wide."]}, "run_times": {"this_property": ["Our DFT code, r²SCAN+rVV10 single point with band energies, 2 runs (4 atoms, 50 k-points): 13 s (bands at 48 k-points) and 24 s (bands at 213 k-points) on 4 vCPUs (AMD EPYC).", "Our DFT code, r²SCAN+rVV10 single point with band energies, 4 runs (4 atoms, 50 k-points): from 7 s (bands at 251 k-points) to 14 s (bands at 320 k-points) on 16 vCPUs (AMD EPYC), summing to 40 s.", "BoltzTraP2, band interpolation and Boltzmann transport (4 atoms, 4 bands, 731 irreducible k-points): 47 s on 4 vCPUs (AMD EPYC).", "Together these used 16 vCPU-minutes."]}}